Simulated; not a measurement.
{"material": "TaRuP", "space_group": "Pnma (62)", "method": "Plane-wave PAW DFT in our DFT code, on a perfect, fully ordered crystal, which may really be disordered, or stable only at another pressure or temperature. The main method, r²SCAN, relaxed it at 0 K within its space group, and searched its primitive cell for a lower electronic or magnetic state. Its Fermi surface is in r²SCAN, PBEsol, LAK (the meta-GGA of Lebeda, Aschebrock and Kümmel), HSE06 and r²SCAN with spin–orbit coupling, all from that structure and any moments, with no further search. Spin–orbit coupling is left out unless it's named. The interpolated bands were cut into sheets at a row of energies, for a thermal mean at 295 K, and Chambers's formula was summed over the electrons' semiclassical orbits on them, without magnetic breakdown. Except in any section on phonons, the scattering isn't calculated. Every state is assumed to have either the same mean free path λ or the same relaxation time, whose size then cancels from the weak-field Hall coefficient.", "definitions": "The Hall tensor R is that of E = (R B) × J, and is negative for electrons. Its mean is a third of its trace. The Hall density is 1/|eR|, from that mean, and counts the carriers only for a single round pocket. ρλ is the resistivity times an equal path, and its mean is that of the mean conductivity. The Hall mobility is the size of the mean R over the mean resistivity, so in an anisotropic metal it mixes directions. It's left out where the anisotropy is extreme, or puts it above the mobility for every choice of axes. The ballistic conductance is per area of the named plane. x lies along a, y in the plane of a and b, and z at right angles to both.", "tests": "Our tests, as shares of a Hall tensor's largest component (or of 0.5e-10 m³/C, if that is more), for assumed scattering: in the main method, finer meshes and sheets moved about 4,000 metals' tensors at 0 K by a median 0.3%, about one in 100 by over 10%, and the worst by 56%. Our own sum over the triangles stands in for the orbits where the usual sheets failed, where ρλ differs over tenfold between directions, or where the tensors at 0 and 295 K lie very far apart. In PBEsol, VASP with BoltzTraP2 repeated 131 cells of up to 8 atoms within a median 2.5% for equal paths and 5% for equal times, though a tenth were over about 20% off, and the worst 73%. The finer settings moved the mean transverse magnetoresistance at 100 T nm by a median 0.3% of itself and up to 20%, where it's over 0.001%. HSE06's k-mesh is twice as coarse as the others', and neither it nor the phonons' meshes were tested.", "lab_check": "Our Hall coefficients missed their lab check, which was fixed beforehand for equal paths. In 15 nonmagnetic compounds at room temperature, two of them silicides and none an aluminide, the main method's differed from the measured ones by a median 59%, with one sign wrong, and 5 of 14 elements' signs were wrong too. For equal times the compounds' differed by 57%, with no sign wrong. With the phonons' own scattering they differed by 39%, with no sign wrong, in the 14 that gave a value. Most of the measurements are of films or were read off figures, and three doubtful ones were left out. Other studies of three of our worst misses, which we looked for only afterwards, differ from those used by up to tenfold and lie nearer to ours, so these figures may overstate our errors up to twofold.", "series": ["Crystals in Pnma with 4 P, 4 Ru and 4 X in the primitive cell: Hall coefficients", "Crystals in Pnma with 4 P, 4 Ta and 4 X in the primitive cell: Hall coefficients"], "doubts": ["Some of these results are doubtful; see the notes after them."], "with_the_phonons'_scattering": "Its phonons weren't calculated, so its stability is unchecked too.", "Hall_coefficient_at_295_K_for_assumed_scattering_1e-10_m3_C": {"r²SCAN": {"equal_mean_free_paths": {"field along a": 11.2, "field along b": -3.96, "field along c": -8.63, "mean": -0.472}, "equal_relaxation_times": {"field along a": -0.108, "field along b": -9.78, "field along c": -13.6, "mean": -7.84}}, "PBEsol": {"equal_mean_free_paths": {"field along a": 11.3, "field along b": -4.4, "field along c": -7.9, "mean": -0.341}, "equal_relaxation_times": {"field along a": 0.049, "field along b": -9.93, "field along c": -13.5, "mean": -7.8}}, "LAK": {"equal_mean_free_paths": {"field along a": 9.04, "field along b": -2.29, "field along c": -9.77, "mean": -1.0}, "equal_relaxation_times": {"field along a": -2.0, "field along b": -8.62, "field along c": -14.3, "mean": -8.29}}, "HSE06": {"equal_mean_free_paths": {"field along a": 8.79, "field along b": -2.57, "field along c": -11.2, "mean": -1.67}, "equal_relaxation_times": {"field along a": -2.42, "field along b": -8.51, "field along c": -15.3, "mean": -8.74}}, "r²SCAN with spin–orbit coupling": {"equal_mean_free_paths": {"field along a": 12.8, "field along b": -1.22, "field along c": -11.4, "mean": 0.057}, "equal_relaxation_times": {"field along a": 1.43, "field along b": -9.93, "field along c": -16.8, "mean": -8.42}}}, "its_mean_for_equal_paths": {"sign": "The methods disagree on its sign.", "range_across_methods_1e-10_m3_C": 1.73, "as_percent_of_their_mean_size": 240.0, "equal_times_give_the_opposite_sign_in": ["r²SCAN with spin–orbit coupling"]}, "from_that_mean": {"LAK": {"sign": "as of electrons", "Hall_density_1e22_per_cm3": 6.21, "Hall_density_per_atom": 0.866, "Hall_mobility_for_each_nm_of_path_cm2_V_s": 0.246}, "HSE06": {"sign": "as of electrons", "Hall_density_1e22_per_cm3": 3.75, "Hall_density_per_atom": 0.523, "Hall_mobility_for_each_nm_of_path_cm2_V_s": 0.379}}, "by_band_in_r²SCAN_for_equal_paths": {"about": "The bands near the Fermi level, upwards in energy, but for those with next to no part. Two that a screw axis sticks together on a face of the zone count as one.", "bands": [{"percent_of_the_conductivity": 46.6, "part_of_the_mean_Hall_coefficient_1e-10_m3_C": 14.5}, {"percent_of_the_conductivity": 53.4, "part_of_the_mean_Hall_coefficient_1e-10_m3_C": -15.0}]}, "magnetoresistance": {"about": "The rise of the resistivity in a field, in % and to no finer than 0.001, for equal paths. It depends only on the field times the path. A mean is over fields and currents along x, y and z. These values have no lab check.", "transverse_mean": {"r²SCAN": {"100 T nm": 1.7, "1000 T nm": 61.0}, "PBEsol": {"100 T nm": 1.7, "1000 T nm": 60.0}, "LAK": {"100 T nm": 1.6, "1000 T nm": 60.0}, "HSE06": {"100 T nm": 1.5, "1000 T nm": 64.0}, "r²SCAN with spin–orbit coupling": {"100 T nm": 1.6, "1000 T nm": 60.0}}, "longitudinal_mean": {"r²SCAN": {"100 T nm": 0.58, "1000 T nm": 11.0}, "PBEsol": {"100 T nm": 0.6, "1000 T nm": 10.0}, "LAK": {"100 T nm": 0.52, "1000 T nm": 10.0}, "HSE06": {"100 T nm": 0.47, "1000 T nm": 9.7}, "r²SCAN with spin–orbit coupling": {"100 T nm": 0.35, "1000 T nm": 8.9}}, "in_r²SCAN_at_100_T_nm": {"field along x": {"current along x": 0.42, "current along y": 1.3, "current along z": 2.3}, "field along y": {"current along x": 1.1, "current along y": 0.31, "current along z": 1.7}, "field along z": {"current along x": 2.0, "current along y": 1.5, "current along z": 1.0}}}, "Fermi_surface": {"r²SCAN": {"rho_lambda_1e-16_ohm_m2": {"along a": 36.2, "along b": 32.2, "along c": 64.4, "mean": 40.4}, "mean_speed_1e5_m_s": 3.51, "ballistic_conductance_1e15_S_m2": {"(001)": 0.136, "(100)": 0.196, "(010)": 0.21, "(110)": 0.211, "(101)": 0.178, "(011)": 0.201, "(111)": 0.2}}, "PBEsol": {"rho_lambda_1e-16_ohm_m2": {"along a": 35.2, "along b": 30.5, "along c": 62.6, "mean": 38.9}, "mean_speed_1e5_m_s": 3.3, "ballistic_conductance_1e15_S_m2": {"(001)": 0.141, "(100)": 0.203, "(010)": 0.22, "(110)": 0.221, "(101)": 0.184, "(011)": 0.21, "(111)": 0.209}}, "LAK": {"rho_lambda_1e-16_ohm_m2": {"along a": 36.3, "along b": 33.3, "along c": 63.5, "mean": 40.9}, "mean_speed_1e5_m_s": 3.57, "ballistic_conductance_1e15_S_m2": {"(001)": 0.136, "(100)": 0.195, "(010)": 0.206, "(110)": 0.206, "(101)": 0.178, "(011)": 0.197, "(111)": 0.196}}, "HSE06": {"rho_lambda_1e-16_ohm_m2": {"along a": 39.3, "along b": 35.7, "along c": 67.3, "mean": 43.9}, "mean_speed_1e5_m_s": 4.15, "ballistic_conductance_1e15_S_m2": {"(001)": 0.126, "(100)": 0.179, "(010)": 0.193, "(110)": 0.192, "(101)": 0.165, "(011)": 0.183, "(111)": 0.183}}, "r²SCAN with spin–orbit coupling": {"rho_lambda_1e-16_ohm_m2": {"along a": 36.8, "along b": 34.4, "along c": 69.2, "mean": 42.4}, "mean_speed_1e5_m_s": 3.24, "ballistic_conductance_1e15_S_m2": {"(001)": 0.126, "(100)": 0.19, "(010)": 0.198, "(110)": 0.2, "(101)": 0.172, "(011)": 0.189, "(111)": 0.19}}}, "at_0_K": {"Hall_coefficient_1e-10_m3_C": {"r²SCAN": {"equal_mean_free_paths": {"field along a": 13.4, "field along b": -5.09, "field along c": -8.38, "mean": -0.041}, "equal_relaxation_times": {"field along a": 0.938, "field along b": -11.3, "field along c": -13.8, "mean": -8.07}}, "LAK": {"equal_mean_free_paths": {"field along a": 9.76, "field along b": -2.36, "field along c": -10.1, "mean": -0.9}, "equal_relaxation_times": {"field along a": -1.36, "field along b": -9.85, "field along c": -14.5, "mean": -8.59}}, "HSE06": {"equal_mean_free_paths": {"field along a": 9.35, "field along b": -3.9, "field along c": -11.0, "mean": -1.86}, "equal_relaxation_times": {"field along a": -2.85, "field along b": -9.65, "field along c": -15.5, "mean": -9.35}}, "r²SCAN with spin–orbit coupling": {"equal_mean_free_paths": {"field along a": 12.7, "field along b": -2.24, "field along c": -11.7, "mean": -0.402}, "equal_relaxation_times": {"field along a": 2.21, "field along b": -11.6, "field along c": -16.9, "mean": -8.75}}}, "largest_change_of_a_component_with_finer_meshes_and_sheets_in_r²SCAN": {"equal_mean_free_paths": {"1e-10_m3_C": 0.008, "percent_of_the_largest_component": 0.1}, "equal_relaxation_times": {"1e-10_m3_C": 0.016, "percent_of_the_largest_component": 0.1}}}, "copper_calculated_likewise": {"Hall_coefficient_at_295_K_1e-10_m3_C": {"with_the_phonons'_scattering": {"r²SCAN": -0.399, "PBEsol": -0.389, "RPBE": -0.477}, "equal_mean_free_paths": {"r²SCAN": -0.357, "PBEsol": -0.358, "LAK": -0.35, "HSE06": -0.375}, "equal_relaxation_times": {"r²SCAN": -0.452, "PBEsol": -0.453, "LAK": -0.444, "HSE06": -0.472}}, "transverse_magnetoresistance_at_100_T_nm_percent": {"r²SCAN": 0.027, "PBEsol": 0.027, "LAK": 0.027, "HSE06": 0.028}}, "structure_in_r²SCAN": {"conventional_cell": {"lengths_A": [6.3001, 3.7118, 7.1632], "angles_deg": [90.0, 90.0, 90.0]}, "primitive_vectors_A": [[6.3001, 0.0, 0.0], [0.0, 3.7118, 0.0], [0.0, 0.0, 7.1632]], "fractional_sites": [["Ta", 0.0243, 0.25, 0.1718], ["Ta", 0.4757, 0.75, 0.6718], ["Ta", 0.9757, 0.75, 0.8282], ["Ta", 0.5243, 0.25, 0.3282], ["Ru", 0.1451, 0.25, 0.5637], ["Ru", 0.3549, 0.75, 0.0637], ["Ru", 0.8549, 0.75, 0.4363], ["Ru", 0.6451, 0.25, 0.9363], ["P", 0.2678, 0.25, 0.8753], ["P", 0.2322, 0.75, 0.3753], ["P", 0.7322, 0.75, 0.1247], ["P", 0.7678, 0.25, 0.6247]]}, "notes_on_the_results": {"doubts": ["For a field along at least one axis, the Hall coefficient's sign depends on the scattering.", "In r²SCAN its bands' parts of the mean Hall coefficient for equal paths nearly cancel, so unequal scattering could change even its sign.", "In r²SCAN its ρλ differs 2-fold between directions, so a polycrystal's Hall coefficient can lie far from this mean."]}, "run_times": ["r²SCAN relaxation of the crystal, with a search for lower electronic states, in our DFT code (12 atoms): 381 s on 32 vCPUs (Intel Xeon).", "r²SCAN Fermi sheets at 295 K, with their orbits in a magnetic field, in our DFT code (12 atoms): 96 s on 16 vCPUs (AMD EPYC).", "r²SCAN Fermi sheets at 0 K, with their orbits in a magnetic field, in our DFT code, 2 runs (12 atoms): 34 to 131 s each on 16 vCPUs (AMD EPYC 9755, Intel Xeon).", "PBEsol Fermi sheets at 295 K, with their orbits in a magnetic field, in our DFT code (12 atoms): 83 s on 16 vCPUs (AMD EPYC).", "LAK Fermi sheets at 295 K, with their orbits in a magnetic field, in our DFT code (12 atoms): 102 s on 16 vCPUs (Intel Xeon).", "LAK Fermi sheets at 0 K, with their orbits in a magnetic field, in our DFT code (12 atoms): 88 s on 16 vCPUs (Intel Xeon).", "HSE06 Fermi sheets at 295 K, with their orbits in a magnetic field, in our DFT code (12 atoms): 165 s on 16 vCPUs (Intel Xeon).", "HSE06 Fermi sheets at 0 K, with their orbits in a magnetic field, in our DFT code (12 atoms): 103 s on 16 vCPUs (AMD EPYC).", "r²SCAN with spin–orbit coupling Fermi sheets at 295 K, with their orbits in a magnetic field, in our DFT code (12 atoms): 217 s on 16 vCPUs (Intel Xeon).", "r²SCAN with spin–orbit coupling Fermi sheets at 0 K, with their orbits in a magnetic field, in our DFT code (12 atoms): 178 s on 16 vCPUs (Intel Xeon)."]}